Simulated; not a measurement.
{"material": "amorphous Si₆₅Mg₂₂Zr₇Al₆ oxynitride with 10% N", "family": "silicate glasses and oxynitrides", "design": {"base": "Si", "second": "Zr", "second_percent": 7, "third": "Mg", "third_percent": 22, "fourth": "Al", "fourth_percent": 6, "nitrogen": 10}, "nominal_atomic_percent": {"Al": 2.25, "Mg": 8.25, "N": 6.25, "O": 56.25, "Si": 24.38, "Zr": 2.62}, "method": "One cell of this glass, which learned potentials quenched from the melt and DFT then relaxed. One cell's values scatter about the glass's. Springs kept the hot anions from pairing. So fast a quench leaves more disorder than a real glass has, and the composition may really crystallise or unmix. VASP then calculated the cells in r²SCAN+rVV10 at one k-point, without spin. A cell counts as relaxed if no force is over 0.15 eV/Å. A learned potential proposes how the ions follow a strain or a field, and directions in which it slides are pinned. That can leave one cell's modulus a fifth too high. The moduli are Voigt's averages, an upper bound. Neighbours are counted within 1.32 times the cation's usual distance to its three nearest anions, and their means are over the cations. The mean bond length averages each kind of bond's median. The formation energy is from the elements' crystals and molecules, whose runs had their own cutoff and k-meshes, with no correction. The electrons' responses are plain r²SCAN's. The spectrum is of independent electrons on a finer mesh, with the empty bands raised by HSE06's shift. Tauc's line is fitted where α is 30,000 to 200,000 per cm, and no gap is given where it ends well below the cells' lowest transitions. The index is at 633 nm, from ε∞ in a finite field, with that spectrum's dispersion.", "check_against_measurements": {"summary": "Against measurements on dense films and bulk glasses of oxides and oxynitrides, this method's mean error, and its root-mean-square error in a change, were: density 1% low and 5% (45 cases); Young's modulus 18% low and 21% (29 cases); index 1% high and 3% (34 cases); dielectric constant κ 3% low and 37% (76 cases); Tauc gap 13% low and 23% (31 cases, and 1 with no value). Over amorphous materials of all sorts, they were 1% high and 2% for 50 bond lengths, and 1% high and 13% for 53 coordination numbers. No formation energy or thermal conductivity was compared.", "properties": {"density": {"bar": "met", "least_change_taken_as_resolved": "12%"}, "Young's modulus": {"bar": "missed, with an error in a change of 21% (23% among films), against a bar of 11% and 64% for predicting no change", "least_change_taken_as_resolved": "26%"}, "refractive index": {"bar": "missed, with an error in a change of 4.1% among films, against a bar of 3.5% and 19% for predicting no change", "least_change_taken_as_resolved": "7%"}, "dielectric constant κ": {"bar": "missed, with an error in a change of 37% (45% among films), against a bar of 15% and 90% for predicting no change", "least_change_taken_as_resolved": "57%"}, "Tauc gap": {"bar": "missed, with an error in a change of 23%, against a bar of 9% and 39% for predicting no change", "least_change_taken_as_resolved": "26%"}, "mean bond length": {"bar": "missed, with an error in a change of 2.7% among films, against a bar of 2% and 22% for predicting no change", "least_change_taken_as_resolved": "4%"}, "mean coordination number": {"bar": "missed, with an error in a change of 13% (15% among films), against a bar of 10% and 69% for predicting no change", "least_change_taken_as_resolved": "17%"}}}, "atoms_in_the_cell": {"Al": 2, "Mg": 8, "N": 6, "O": 56, "Si": 24, "Zr": 3}, "density_g_per_cm3": 2.864, "youngs_modulus_gpa": 90.306, "mean_coordination": 4.351, "mean_bond_length_angstrom": 1.798, "formation_energy_ev_per_atom": -2.826, "bulk_modulus_gpa": 54.121, "shear_modulus_gpa": 36.953, "failures": [], "structure_from_the_learned_potential": {"cubic_cell_side_angstrom": 10.817, "positions_angstrom": {"Al": [[6.271, 2.748, 0.896], [4.112, 6.389, 3.508]], "Mg": [[9.073, 1.549, 10.603], [0.749, 1.9, 8.8], [10.199, 10.553, 2.33], [8.026, 9.76, 5.312], [3.805, 2.504, 10.221], [5.551, 0.438, 4.79], [10.677, 4.275, 6.488], [7.518, 3.127, 5.092]], "N": [[4.91, 2.369, 8.445], [7.213, 4.486, 0.992], [8.152, 6.363, 9.867], [0.892, 10.517, 5.935], [2.317, 0.7, 9.551], [5.21, 7.705, 4.177]], "O": [[4.759, 10.245, 2.868], [1.866, 8.94, 8.558], [10.241, 8.213, 9.154], [6.666, 8.304, 9.165], [7.152, 2.096, 10.311], [3.142, 9.354, 4.751], [7.44, 2.267, 7.791], [5.82, 2.18, 5.683], [3.202, 0.98, 4.925], [6.52, 0.071, 8.903], [7.785, 4.943, 4.786], [0.994, 3.753, 8.002], [8.718, 0.736, 1.597], [9.096, 7.19, 4.169], [3.165, 10.09, 0.928], [0.778, 3.762, 1.873], [0.778, 10.329, 0.905], [6.032, 9.551, 5.902], [1.776, 4.38, 10.306], [5.639, 6.641, 0.393], [3.317, 10.575, 7.134], [6.576, 2.116, 2.497], [9.051, 6.324, 1.672], [4.866, 3.842, 0.422], [8.77, 2.045, 3.915], [3.408, 3.16, 6.258], [1.04, 2.502, 5.568], [5.825, 9.675, 0.448], [2.598, 3.041, 3.557], [3.315, 5.244, 8.219], [4.903, 5.293, 2.521], [10.271, 8.598, 2.079], [3.278, 7.938, 2.555], [2.323, 1.76, 1.229], [9.893, 4.602, 10.799], [4.74, 7.159, 6.787], [1.031, 6.33, 8.506], [9.458, 2.781, 6.397], [0.542, 1.313, 3.113], [9.706, 1.254, 8.682], [5.395, 4.549, 6.688], [7.237, 10.798, 3.814], [4.275, 9.497, 9.241], [9.248, 5.997, 6.79], [0.273, 5.257, 4.978], [9.516, 8.746, 6.53], [8.772, 0.462, 6.299], [0.83, 7.899, 5.119], [5.74, 5.886, 8.797], [0.114, 2.289, 10.64], [4.885, 1.262, 0.664], [9.898, 9.99, 4.294], [0.679, 6.721, 2.856], [7.281, 7.319, 6.072], [1.502, 7.548, 10.74], [2.735, 6.066, 4.469]], "Si": [[0.964, 7.788, 9.213], [8.397, 6.244, 5.359], [4.166, 8.882, 3.597], [1.816, 4.924, 8.734], [5.645, 5.142, 1.116], [2.573, 2.5, 5.084], [2.93, 10.175, 8.644], [4.737, 5.727, 7.572], [4.934, 2.964, 6.829], [5.753, 7.959, 5.758], [2.542, 10.512, 5.717], [8.846, 1.63, 7.391], [8.523, 5.39, 0.429], [7.814, 1.178, 2.893], [1.18, 6.414, 4.471], [1.522, 2.462, 2.494], [4.738, 10.595, 1.239], [0.425, 3.795, 0.293], [10.732, 9.185, 5.524], [2.036, 0.395, 0.372], [6.527, 6.766, 9.859], [6.389, 1.723, 8.896], [5.82, 9.644, 9.626], [9.857, 7.159, 2.73]], "Zr": [[1.499, 8.438, 1.586], [8.787, 7.469, 8.088], [10.358, 1.262, 5.025]]}}, "structure_relaxed_by_dft": {"cubic_cell_side_angstrom": 10.805, "positions_angstrom": {"Al": [[6.256, 2.744, 0.886], [4.092, 6.382, 3.513]], "Mg": [[9.078, 1.521, 10.582], [0.746, 1.874, 8.762], [10.184, 10.531, 2.324], [8.017, 9.755, 5.293], [3.799, 2.497, 10.215], [5.543, 0.449, 4.787], [10.639, 4.299, 6.509], [7.525, 3.118, 5.104]], "N": [[4.913, 2.371, 8.441], [7.188, 4.48, 0.985], [8.153, 6.366, 9.87], [0.888, 10.519, 5.934], [2.317, 0.686, 9.533], [5.21, 7.69, 4.177]], "O": [[4.761, 10.232, 2.863], [1.879, 8.912, 8.533], [10.222, 8.237, 9.143], [6.66, 8.289, 9.147], [7.161, 2.089, 10.305], [3.136, 9.347, 4.736], [7.437, 2.283, 7.785], [5.821, 2.183, 5.677], [3.204, 0.984, 4.91], [6.531, 0.071, 8.893], [7.783, 4.93, 4.787], [0.993, 3.739, 7.998], [8.713, 0.743, 1.591], [9.079, 7.19, 4.165], [3.163, 10.074, 0.928], [0.77, 3.758, 1.868], [0.777, 10.317, 0.914], [6.028, 9.547, 5.894], [1.764, 4.392, 10.301], [5.617, 6.638, 0.392], [3.327, 10.565, 7.117], [6.549, 2.109, 2.486], [9.063, 6.284, 1.677], [4.846, 3.832, 0.42], [8.754, 2.052, 3.904], [3.41, 3.158, 6.257], [1.044, 2.503, 5.561], [5.832, 9.653, 0.448], [2.61, 3.049, 3.549], [3.306, 5.254, 8.217], [4.875, 5.285, 2.52], [10.257, 8.583, 2.066], [3.286, 7.911, 2.556], [2.338, 1.76, 1.226], [9.863, 4.56, 10.77], [4.728, 7.167, 6.794], [1.004, 6.322, 8.487], [9.454, 2.781, 6.394], [0.549, 1.316, 3.107], [9.693, 1.232, 8.669], [5.387, 4.554, 6.677], [7.225, 10.788, 3.804], [4.28, 9.489, 9.228], [9.235, 5.996, 6.796], [0.253, 5.252, 4.978], [9.493, 8.742, 6.521], [8.749, 0.468, 6.276], [0.825, 7.895, 5.132], [5.746, 5.87, 8.785], [0.139, 2.258, 10.623], [4.889, 1.251, 0.639], [9.888, 9.985, 4.285], [0.686, 6.722, 2.869], [7.267, 7.305, 6.069], [1.492, 7.53, 10.724], [2.731, 6.061, 4.499]], "Si": [[0.953, 7.784, 9.198], [8.389, 6.239, 5.357], [4.17, 8.866, 3.594], [1.807, 4.922, 8.725], [5.621, 5.136, 1.117], [2.579, 2.506, 5.078], [2.932, 10.158, 8.624], [4.73, 5.729, 7.568], [4.937, 2.965, 6.83], [5.743, 7.954, 5.756], [2.538, 10.505, 5.707], [8.832, 1.625, 7.38], [8.509, 5.372, 0.43], [7.797, 1.183, 2.882], [1.175, 6.41, 4.483], [1.531, 2.465, 2.486], [4.741, 10.577, 1.234], [0.418, 3.777, 0.285], [10.718, 9.188, 5.524], [2.032, 0.395, 0.367], [6.523, 6.75, 9.855], [6.389, 1.727, 8.893], [5.826, 9.63, 9.61], [9.848, 7.146, 2.728]], "Zr": [[1.508, 8.427, 1.582], [8.758, 7.481, 8.087], [10.352, 1.277, 5.009]]}}, "run_times": ["melt and quench on the learned potential PET-MAD-S 1.6 (with VASP's single points, to correct its pressure), 6 runs (96 to 103 atoms): 2,855 to 6,900 s each on 4 vCPUs (AMD EPYC, Intel Xeon).", "r²SCAN+rVV10 relaxation in VASP, 6 runs (96 to 103 atoms): 318 to 380 s each on 16 vCPUs (AMD EPYC).", "r²SCAN response to a field in VASP, 4 runs (96 to 103 atoms): 1,033 to 1,740 s each on 16 vCPUs (AMD EPYC).", "r²SCAN+rVV10 force constants in VASP, 4 runs (96 to 103 atoms): 337 to 654 s each on 16 vCPUs (AMD EPYC, Intel Xeon).", "r²SCAN+rVV10 elastic constants in VASP, 6 runs (96 to 103 atoms): 648 to 1,016 s each on 16 vCPUs (AMD EPYC, Intel Xeon).", "HSE06 levels in VASP, 4 runs (96 to 103 atoms): 118 to 152 s each on 16 vCPUs (AMD EPYC).", "r²SCAN optical spectrum in VASP, 4 runs (96 to 103 atoms): 526 to 748 s each on 16 vCPUs (AMD EPYC)."]}